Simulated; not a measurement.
{"formula": "MnRu3Ir12", "space_group": "P4/mmm", "property": "Mössbauer parameters", "of": {"nucleus": "193Ir"}, "method": {"name": "r²SCAN", "program": "dft", "known_error": "These runs use the DFT code's usual PAW data, as the ground state did."}, "notes": ["The hyperfine field rests on the calculated magnetic order, leaves out its orbital and dipolar parts, which can be as large, and isn't given as a value. It has hardly been tested at this nucleus, and may be several times off.", "Spin–orbit coupling is left out, which can move the gradients at and beside Ir. In our tests it moved some heavy elements' by next to nothing, and Bi's in Bi₂Se₃ by over half.", "The gradients are those of the magnetic state, whose order, uneven filling of the orbitals or slight distortion can give a site a gradient or an asymmetry that the structure's symmetry forbids.", "The remaining notes are on the crystal's structure and ground state.", "r²SCAN can give a metal moments that are too large, or that the real one lacks, and can choose the wrong order."], "caution": "Some of these results are doubtful; see the notes after them.", "structure": {"cell": {"a": 3.824, "c": 15.337}, "sites": [["Mn", "1a", 0, 0, 0], ["Ru", "1b", 0, 0, 0.5], ["Ru", "2g", 0, 0, 0.2487], ["Ir", "1c", 0.5, 0.5, 0], ["Ir", "1d", 0.5, 0.5, 0.5], ["Ir", "2h", 0.5, 0.5, 0.2505], ["Ir", "4i", 0, 0.5, 0.1265], ["Ir", "4i", 0, 0.5, 0.3751]], "relaxed_in": "r²SCAN", "starting_structure": "a calculated one from the Alexandria database"}, "values": {"sites": {"Ir1": {"isomer_shift_mm_per_s": 0.28, "quadrupole_splitting_mm_per_s": -1.02, "Vzz_1e21_V_per_m2": -6.65, "asymmetry": 0, "Vzz_axis": "along c", "contact_hyperfine_field_T": null}, "Ir2": {"isomer_shift_mm_per_s": 0.44, "quadrupole_splitting_mm_per_s": 0.09, "Vzz_1e21_V_per_m2": 0.56, "asymmetry": 0, "Vzz_axis": "along c", "contact_hyperfine_field_T": null}, "Ir3": {"isomer_shift_mm_per_s": 0.46, "quadrupole_splitting_mm_per_s": null, "contact_hyperfine_field_T": null}, "Ir4": {"isomer_shift_mm_per_s": 0.43, "quadrupole_splitting_mm_per_s": -0.43, "Vzz_1e21_V_per_m2": -2.77, "asymmetry": 0.28, "Vzz_axis": "at right angles to c", "contact_hyperfine_field_T": null}, "Ir5": {"isomer_shift_mm_per_s": 0.42, "quadrupole_splitting_mm_per_s": 0.03, "contact_hyperfine_field_T": null}}, "mean_isomer_shift_mm_per_s": 0.42}, "ground_state": {"method": "r²SCAN", "program": "dft", "energy_above_hull_meV_per_atom": 4, "magnetic_order": "ferromagnetic", "kind_of_order_is_decided_in_this_method": false}, "notes_on_the_results": {"notes": ["The parameters are for atoms at rest. Velocities are for the γ ray of 73 keV. The splitting has the sign of eQVzz, for the ground level's tabulated quadrupole moment Q of +751 mb (Stone, IAEA, INDC(NDS)-0833, 2021). A site's number counts its element's sites in the structure's order.", "At Ir1 the calculation gives a contact hyperfine field of −59.5 T, counted as positive along the crystal's net spin moment.", "At Ir2 the calculation gives a contact hyperfine field of +3.2 T, counted as positive along the crystal's net spin moment.", "At Ir3 the calculation gives a quadrupole splitting of 0.00 mm/s, from Vzz = +0.017 along c and η = 0 (a coarser mesh of k-points changes it by 0.05 mm/s), with Vzz in 10²¹ V/m². The mesh changes the quadrupole splitting by more than its size, so it isn't given as a value.", "At Ir3 the calculation gives a contact hyperfine field of −5.0 T, counted as positive along the crystal's net spin moment.", "At Ir4 the calculation gives a contact hyperfine field of −33.8 T, counted as positive along the crystal's net spin moment.", "At Ir5, a coarser mesh of k-points changes the quadrupole splitting by 0.02 mm/s.", "So its gradient, in 10²¹ V/m², isn't given as a value: Vzz = +0.177 at right angles to c and η = 0.89.", "At Ir5 the calculation gives a contact hyperfine field of +3.8 T, counted as positive along the crystal's net spin moment.", "By Löwdin's projections in the DFT code, Ir1's d orbitals hold 7.94 electrons, and dxy + dx²−y² − (dxz + dyz)/2 − dz² is +0.09, with z along the axis of Vzz; Ir2's d orbitals hold 7.83 electrons, and dxy + dx²−y² − (dxz + dyz)/2 − dz² is +0.02, with z along the axis of Vzz; Ir4's d orbitals hold 7.89 electrons, and dxy + dx²−y² − (dxz + dyz)/2 − dz² is +0.05, with z along the axis of Vzz. These counts move charge from anions to cations, so they compare only between sites with like neighbours, and to about 0.03 electron. A positive imbalance makes Vzz more positive, but uneven p orbitals, which aren't counted, often outweigh it.", "The isomer shift is against Ir metal, from the density at the nucleus by a straight line that is fitted to the measured shifts of 7 sites. So few sites make the known error itself unsure, and five of them are complex ions, which we calculated in salts of our own choice.", "The remaining notes are on the crystal's structure and ground state.", "The magnetic order is undecided, since the lowest states are too close to rank with confidence."]}, "run_times": {"this_property": ["r²SCAN single point with electric field gradients (16 atoms, 864 k-points, spin-polarised): 65 s on 16 vCPUs (Intel Xeon).", "r²SCAN single point with electric field gradients on a coarser k-mesh as a check (16 atoms, 392 k-points, spin-polarised): 5.5 min on 4 vCPUs (Intel Xeon).", "r²SCAN single point (16 atoms, 1,152 k-points, spin-polarised): 4.5 min on 16 vCPUs (Intel Xeon).", "Together these used 1.9 vCPU-hours."]}}